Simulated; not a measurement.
{"formula": "Ca4Ga2Al", "space_group": "R-3m", "property": "orbital make-up of the electronic states", "method": {"name": "r²SCAN, with Löwdin's projections of the states", "program": "our DFT code", "known_error": "In our tests on 61 crystals, our DFT code and VASP agreed within 0.05 eV on a centre and 1 point on a share nine times in ten, but another choice of orbitals often changes a share by 10 to 60% of itself, and typically moves a centre by 0.1 eV, or by 0.3 for an early metal's d and 0.7 for a metal's p."}, "notes": ["Our DFT code projects the states on free atoms' orbitals, made orthogonal by Löwdin's method, and our own script averages over energy, so counts and shares are approximate.", "A shell's centre is the mean energy of the middle 80% of its filled states, over all its element's atoms, and its marks are the means around their 10% and 90% points. Its count includes its share of the bonds, so a formally empty shell has one too.", "Energies are from the Fermi level, and states are counted down to −17 eV. A shell may have gaps between its marks, so its centre is a mean and needn't be a level. Weight in a distant band can pull a mark far out, and the centre too.", "Densities of states are of both spins, and are converged to about 5%, except beside narrow peaks and in dips. Those at the Fermi level are averaged over about 0.1 eV, so beside a steep edge they take in its tail.", "The rest of the states lies in shells that aren't named, such as most elements' outer s, or in no orbital, as between the atoms. Most metals' empty p shells aren't projected on, so their neighbours' counts and shares take in part of that weight.", "The empty d shell of Ca is projected on for the shares, and not for the counts.", "The d shell of Ca is wide enough to take in part of the neighbours' states, so its weight at the Fermi level can be too high."], "values": {"filled_shells": {"Ga 4s": {"electrons_per_atom": 1.6, "centre_eV": -5.82, "lower_mark_eV": -6.7, "upper_mark_eV": -3.3}, "Ga 4p": {"electrons_per_atom": 3.3, "centre_eV": -1.17, "lower_mark_eV": -3.0, "upper_mark_eV": -0.3}, "Al 3p": {"electrons_per_atom": 2.5, "centre_eV": -1.73, "lower_mark_eV": -4.7, "upper_mark_eV": -0.8}}, "states_at_the_fermi_level_per_eV_per_atom": 0.37, "mean_states_per_eV_per_atom_in_ranges_from_the_fermi_level": {"−1.5 to 0 eV": 0.69, "−0.3 to 0 eV": 0.53, "0 to 0.3 eV": 0.49, "0 to 1.5 eV": 0.53}, "shares_at_the_fermi_level_percent": {"Ga 4p": 44, "Ca 3d": 36, "Al 3p": 6, "Ga 4s": 1, "the rest": 14}, "states_at_the_fermi_level_per_eV_per_atom_of_its_element": {"Ca 3d": 0.23, "Ga 4s": 0.01, "Ga 4p": 0.56, "Al 3p": 0.16}}, "structure": {"cell": {"a": 5.156, "c": 25.335}, "sites": [["Ca", "6c", 0, 0, 0.1264], ["Ca", "6c", 0, 0, 0.3775], ["Ga", "6c", 0, 0, 0.2538], ["Al", "3a", 0, 0, 0]], "relaxed_in": "r²SCAN", "starting_structure": "a calculated one from the Alexandria database"}, "ground_state": {"method": "r²SCAN", "program": "our DFT code", "energy_above_hull_meV_per_atom": 88, "magnetic_order": "none"}, "notes_on_the_results": {"notes": ["Within 1.5 eV of the Fermi level the density of states, per eV and atom and averaged over about 0.1 eV, is highest (1.21) at −1.20 eV. It stays above half of that from −1.38 to −0.98 eV. Within 1.5 eV of the Fermi level it is lowest (0.31) at +0.70 eV."]}, "run_times": {"this_property": ["Our DFT code, r²SCAN single point with density of states, 2 runs (7 atoms, 8×8×8 k-mesh, 15×15×15 k-mesh for the density of states): 21 to 26 s each on 16 vCPUs (Intel Xeon).", "Of these, the runs added for the analysis of the shells (methods run: r²SCAN) used 6.9 vCPU-minutes.", "Of these, the runs added for the analysis of the Fermi level (methods run: r²SCAN) used 5.6 vCPU-minutes.", "A calculation may also rest on runs that weren't added for it."]}}